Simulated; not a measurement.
{"series": "A surface atom hands back one end group and leaves with two (the surface: Si₀.₅Ge₀.₅(100)-(2×1), with one X on each dimer atom; the site: atom 50, (*Si)GeX₃; the atom's end groups: X₃; the atom's bonds to the solid: 1; the earlier steps: 2 × X₂; the group that moves: X)", "what_changes": "the halogen X", "about": "These values are gathered from the members' own records, and the series may have further members that aren't given here. A pair of members is compared in the methods that have both. The methods disagree on it if two put it in opposite orders, each by more than any stated margin, and it's otherwise too close to tell if one is within that margin. Signs are counted likewise. A percentage is null where the mean size is within the margin. Agreement between methods doesn't show that they're right.", "quantities": [{"quantity": "the reaction energy, in eV", "methods_and_checks": ["Plane-wave PAW DFT on slabs in the DFT code, with no zero-point terms. A learned potential proposed the structures, r²SCAN+rVV10 converged them, and any other method is a single point on those. Against seven measured activation energies of eliminations from silanes, halodisilanes and germanes in the gas, r²SCAN+rVV10 with zero-point terms was off by 0.18 eV on average (8%), and missed our mark on the changes between like reactions (0.28 eV off, or about 100% of their mean size). On those molecules ωB97M-V (7%) and CCSD(T) (5%) met our marks. Taking SiF₂, SiCl₂, GeCl₂ or GeBr₂ out of a whole dimer on a perfect (100) terrace needed about twice the energy that their measured desorption temperatures imply (2.1 eV or 93% more, for an assumed prefactor of 10¹⁴ per second), which missed our mark, so a real face probably loses them by another route. RPBE has no dispersion term, so can put a state that dispersion binds, as it does a large adsorbed molecule, far too high. The methods' agreement is therefore also counted without it. A value “on a cluster” is a hybrid's on the slab, corrected to the named method on a cluster that is cut from it, and so isn't independent of that hybrid's."], "members": [{"member": "F", "note": "Its own record lists a doubt. Earlier steps left its group in a pit, and the value includes the relief of any strain there.", "r²SCAN+rVV10": 0.54, "CCSD(T) on a cluster": 0.38, "HSE06-D3(BJ)": 0.43, "rev-vdW-DF2": 0.0, "RPBE": -0.78, "ωB97M-V": 0.27}, {"member": "Cl", "note": "Its own record lists a doubt. Earlier steps left its group in a pit, and the value includes the relief of any strain there. Its layer is crowded, and the value includes that strain or its relief. It's to the lowest product found, which is at another bond or site than the path. The path's own is -0.13 eV in r²SCAN+rVV10.", "r²SCAN+rVV10": -0.21, "HSE06-D3(BJ)": -0.12, "rev-vdW-DF2": -0.48, "RPBE": -1.81, "ωB97M-V on a cluster": -0.37}], "agreement": {"margin": 0.03, "all methods but CCSD(T) on a cluster and RPBE and ωB97M-V on a cluster": {"on_each_member's_sign": {"agree": 1, "disagree": 0, "too_close_to_tell": 1}, "on_each_pair's_order": {"agree": 1, "disagree": 0}}, "all methods": {"on_each_member's_sign": {"agree": 1, "disagree": 1}, "on_each_pair's_order": {"agree": 1, "disagree": 0}}, "HSE06-D3(BJ) against r²SCAN+rVV10": {"on_each_member's_sign": {"agree": 2, "disagree": 0}, "on_each_pair's_order": {"agree": 1, "disagree": 0}, "mean_difference": -0.01, "mean_absolute_difference_as_percent_of_the_mean_size": 26.7, "mean_absolute_difference_in_changes_between_members_as_percent_of_their_mean_size": 26.7}, "rev-vdW-DF2 against r²SCAN+rVV10": {"on_each_member's_sign": {"agree": 1, "disagree": 0, "too_close_to_tell": 1}, "on_each_pair's_order": {"agree": 1, "disagree": 0}, "mean_difference": -0.405, "mean_absolute_difference_as_percent_of_the_mean_size": 108.0, "mean_absolute_difference_in_changes_between_members_as_percent_of_their_mean_size": 36.0}, "RPBE against r²SCAN+rVV10": {"on_each_member's_sign": {"agree": 1, "disagree": 1}, "on_each_pair's_order": {"agree": 1, "disagree": 0}, "mean_difference": -1.46, "mean_absolute_difference_as_percent_of_the_mean_size": 389.3, "mean_absolute_difference_in_changes_between_members_as_percent_of_their_mean_size": 37.3}}}]}